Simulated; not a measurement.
{"formula": "VFe3Al2", "space_group": "Cmmm", "property": "magnetic ground state among collinear orders", "method": {"name": "r²SCAN", "program": "dft", "known_error": "On metals of V to Ni other than oxides and halides in our tests, it told rightly whether a magnet has a net moment or is an antiferromagnet in 82 of 96, made strong magnets' net moments 14% too large on average, and gave moments to 13 of 22 that have no magnetic order. Its competing phases and elements may have used any of our builds. Put on one zero, their energies agreed within 0.13 meV per atom in nine of ten, but about one magnetic run in fifty ended in another state."}, "notes": ["The moments are spins alone, and a site's is that within a sphere whose radius is about 0.4 of its atom's shortest bond.", "A label such as Fe1 counts that element's sites, in the structure's order.", "r²SCAN puts the magnetic metals Cr, Fe and Co too low in energy beside many of their compounds, so one that has been made can seem unstable, most of all where that element is among its competing phases.", "Plain r²SCAN's moments in the antiferromagnetic metals that we tested were about right where the measured ones are large, but 1 to 2 μB too high where those are about 2 μB or less. Plain r²SCAN also gives moments, small or large, to many metals that have no magnetic order."], "caution": "Some of these results are doubtful; see the notes after them.", "values": {"magnetic_order": "antiferromagnetic", "kind_of_order_is_decided_in_this_method": false, "net_moment_μB_per_formula_unit": 0.0, "site_moments_μB": {"V": [0.06, -0.06], "Fe1": [1.59, -1.59], "Fe2": [1.73, -1.73]}, "list_of_orders": [{"order": "the ground state's order (spins opposed in none of the Fe2–Fe2 pairs at 2.74 Å, half at 2.84 Å and all of the Fe1–Fe1 pairs at 2.88 Å)", "energy_meV_per_magnetic_atom": -127}, {"order": "spins opposed in none of the Fe1–V pairs at 2.45 Å, all of the Fe2–V pairs at 2.46 Å, none of the Fe2–Fe2 pairs at 2.74 Å, none at 2.84 Å and all of the Fe1–Fe1 pairs at 2.88 Å (0.4 μB on V and 1.1 to 1.3 μB on Fe)", "energy_meV_per_magnetic_atom": -111}, {"order": "spins opposed in none of the Fe1–V pairs at 2.45 Å, all of the Fe2–V pairs at 2.46 Å, none of the Fe2–Fe2 pairs at 2.74 Å, none at 2.84 Å and all of the Fe1–Fe1 pairs at 2.88 Å (0.4 μB on V and 1.2 μB on Fe)", "energy_meV_per_magnetic_atom": -111}, {"order": "Fe opposed to V (spins opposed in all of the Fe1–V pairs at 2.45 Å, all of the Fe2–V pairs at 2.46 Å, none of the Fe2–Fe2 pairs at 2.74 Å, none at 2.84 Å and none of the Fe1–Fe1 pairs at 2.88 Å) (1.0 μB on V)", "energy_meV_per_magnetic_atom": 0}]}, "structure": {"cell": {"a": 4.087, "b": 12.326, "c": 5.701}, "sites": [["V", "4i", 0, 0.1623, 0], ["Fe", "4k", 0, 0, 0.2471], ["Fe", "8n", 0, 0.3301, 0.2401], ["Al", "2b", 0.5, 0, 0], ["Al", "2c", 0.5, 0, 0.5], ["Al", "4j", 0, 0.1658, 0.5]], "relaxed_in": "r²SCAN", "starting_structure": "a calculated one from the Alexandria database"}, "ground_state": {"method": "r²SCAN", "program": "dft", "energy_above_hull_meV_per_atom": 61}, "notes_on_the_results": {"notes": ["By their coarse meshes of k-points, the list's energies can be several meV off.", "The magnetic order is undecided, since the lowest states are too close to rank with confidence. One of them has a net moment of 0.5 μB per formula unit, and the values are for another. Spins are parallel out to 2.82 Å, and opposed in half of the Fe2–Fe2 pairs at 2.84 Å and in all of the Fe1–Fe1 pairs at 2.88 Å.", "This is the lowest state found from 82 collinear starts. The list's distances and energies, per Fe, are from rougher runs with fewer k-points, on one structure close to the final one. With the two compared states relaxed and with the full k-points, this state lies 3.1 meV per Fe below parallel spins. The list leaves out further states, from −102 up.", "In its magnetic order, a distortion strains the crystal by up to 0.6%, which is averaged out in the structure that is given.", "In the relaxed state with parallel spins, an ion's moment is under half of its size here, so that difference isn't a coupling of the spins."]}}